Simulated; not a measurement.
{"series": "Planar faults in fcc Al", "what_changes": "the fault or slip", "about": "These values are gathered from the members' own records, and the series may have further members that aren't given here. A pair of members is compared in the methods that have both. The methods disagree on it if two put it in opposite orders, each by more than any stated margin, and it's otherwise too close to tell if one is within that margin. Signs are counted likewise. A percentage is null where the mean size is within the margin. Agreement between methods doesn't show that they're right.", "quantities": [{"quantity": "the fault's energy, in mJ/m²", "methods_and_checks": ["r²SCAN relaxed a member in the DFT code, with plane waves and PAW, and any other functional is a single point on that structure, scaled to its own volume but for HSE06 and TASK. Against measured intrinsic faults in eight fcc metals, three of them from compilations, the median error was 7% (11 mJ/m²) in r²SCAN, 9% in PBEsol and 21% in RPBE. Other stackings weren't checked, nor any hcp metal but Co."], "members": [{"member": "coherent twin boundary on (1 1 1)", "r2SCAN": 63.5, "PBEsol": 54.3, "RPBE": 51.8, "LDA": 57.0}, {"member": "extrinsic stacking fault on (1 1 1)", "r2SCAN": 145.0, "PBEsol": 120.0, "RPBE": 113.0, "LDA": 126.0}, {"member": "inclusion of four hexagonally stacked layers on (1 1 1)", "r2SCAN": 352.0, "PBEsol": 284.0, "RPBE": 267.0, "LDA": 298.0}, {"member": "intrinsic stacking fault on (1 1 1)", "r2SCAN": 159.0, "PBEsol": 128.0, "RPBE": 121.0, "LDA": 135.0}, {"member": "twin lamella three spacings thick on (1 1 1)", "r2SCAN": 137.0, "PBEsol": 111.0, "RPBE": 105.0, "LDA": 117.0}], "agreement": {"margin": 2.0, "all methods": {"on_each_member's_sign": {"agree": 5, "disagree": 0}, "on_each_pair's_order": {"agree": 10, "disagree": 0}}, "PBEsol against r2SCAN": {"on_each_member's_sign": {"agree": 5, "disagree": 0}, "on_each_pair's_order": {"agree": 10, "disagree": 0}, "mean_difference": -31.8, "mean_absolute_difference_as_percent_of_the_mean_size": 18.6, "mean_absolute_difference_in_changes_between_members_as_percent_of_their_mean_size": 20.6}, "RPBE against r2SCAN": {"on_each_member's_sign": {"agree": 5, "disagree": 0}, "on_each_pair's_order": {"agree": 10, "disagree": 0}, "mean_difference": -39.7, "mean_absolute_difference_as_percent_of_the_mean_size": 23.2, "mean_absolute_difference_in_changes_between_members_as_percent_of_their_mean_size": 25.5}, "LDA against r2SCAN": {"on_each_member's_sign": {"agree": 5, "disagree": 0}, "on_each_pair's_order": {"agree": 10, "disagree": 0}, "mean_difference": -24.7, "mean_absolute_difference_as_percent_of_the_mean_size": 14.4, "mean_absolute_difference_in_changes_between_members_as_percent_of_their_mean_size": 16.7}}}]}